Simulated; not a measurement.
{"formula": "MgNiP2O7", "space_group": "P2_1/c", "property": "band gap", "method": {"name": "HSE06, without phonons or spin–orbit coupling", "program": "dft", "known_error": "In our tests on 44 magnetic insulators of 3d metals, HSE06 missed the measured gap, mostly an edge of absorption, by 0.7 eV on average, and was usually too wide."}, "notes": ["Whether the gap is direct is judged in the zone of the magnetic cell, which is twice as large as the crystal's primitive cell and folds its bands.", "Excitations within a partly filled d shell can absorb light far below this gap.", "The remaining notes are on the crystal's structure and ground state.", "r²SCAN+U can choose the wrong magnetic order, or give one to a crystal that really has none."], "values": {"band_gap_eV": 5.76, "gap_type": "direct", "least_direct_gap_eV": 5.76, "sizes_of_the_largest_moments_within_atomic_spheres_μB": {"Ni": 1.75}}, "structure": {"cell": {"a": 6.95, "b": 8.294, "c": 9.034, "beta": 113.96}, "sites": [["Mg", "4e", 0.1951, 0.0568, 0.3214], ["Ni", "4e", 0.2706, 0.0759, 0.8909], ["P", "4e", 0.0274, 0.7259, 0.9658], ["P", "4e", 0.4398, 0.7291, 0.2575], ["O", "4e", 0.0229, 0.0904, 0.6584], ["O", "4e", 0.0504, 0.6108, 0.3976], ["O", "4e", 0.1264, 0.2328, 0.4524], ["O", "4e", 0.2475, 0.6675, 0.0976], ["O", "4e", 0.3801, 0.2369, 0.2981], ["O", "4e", 0.3841, 0.614, 0.8116], ["O", "4e", 0.4771, 0.5925, 0.3798]], "relaxed_in": "r²SCAN+U (U = 2.4 eV on Ni)", "starting_structure": "a calculated one from the Materials Project"}, "ground_state": {"method": "r²SCAN+U", "program": "dft", "energy_above_hull_meV_per_atom": 1, "band_gap_eV": 4.43, "magnetic_order": "antiferromagnetic"}, "run_times": {"this_property": ["HSE06 single point with band energies (88 atoms, 6 k-points, bands at 2 k-points, spin-polarised): 87 s on 32 vCPUs (Intel Xeon)."]}}